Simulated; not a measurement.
{"formula": "Sr2FeCrAsO3", "space_group": "P4/nmm", "property": "dielectric response", "method": {"name": "r²SCAN finite displacements for the vibrations and the Born charges, by forces and Berry phases, and PBEsol+U (U = 2.8 eV on Cr and 3.5 eV on Fe) perturbation theory for the electronic permittivity, at 0 K, in its magnetic order and averaged over that order's domains", "program": "dft", "known_error": "In our tests on magnetic insulators, nearly all with a U, PBEsol's electronic permittivity on its own structures was typically 17% above the measured one (17 crystals, whose mean errors ran from 5 to 40%), and in CrN, where it stood in as it does here, both permittivities were about 35% above those of one measured film."}, "notes": ["The indices and the reflectance, at normal incidence, hold well below the gap and above the vibrations, and the polarisability is by Clausius and Mossotti's relation. A single permittivity is a mean over directions, and the single index and the reflectance follow from the mean electronic permittivity. The principal indices are listed lowest first, and the birefringence is their spread.", "Tensors have x along a and y in the plane of a and b, and a Born tensor is that of the atom at its site's listed position, with a row for each direction of the field. An element's sites are numbered in the structure's order.", "The listed frequencies are harmonic, at Γ and transverse, with each degenerate set given once. Stability away from Γ wasn't calculated.", "The remaining notes are on the crystal's structure and ground state.", "In square sheets of Fe in tetrahedra, r²SCAN gives moments that are too large, and often a gap. Real crystals with such sheets are mostly metals, with smaller moments or, as in FeSe and LiFeAs, no magnetic order.", "r²SCAN can choose the wrong magnetic order, or give one to a crystal that really has none."], "caution": "Some of these results are doubtful; see the notes after them.", "values": {"static_permittivity": 21.0, "electronic_permittivity": 11.5, "ionic_permittivity": 9.51, "refractive_index": 3.39, "principal_refractive_indices": [2.541, 3.741, 3.741], "birefringence": 1.2, "reflectance_below_the_gap": 0.296, "electronic_polarisability_Å3_per_formula_unit": 22.7, "static_permittivity_tensor": [[24.3, 0, 0], [0, 24.3, 0], [0, 0, 14.4]], "electronic_permittivity_tensor": [[14.0, 0, 0], [0, 14.0, 0], [0, 0, 6.45]], "born_charges_e": [{"site": "Sr1", "mean": 2.58, "tensor": [[2.56, 0, 0], [0, 2.56, 0], [0, 0, 2.61]]}, {"site": "Sr2", "mean": 2.86, "tensor": [[2.39, 0, 0], [0, 2.39, 0], [0, 0, 3.79]]}, {"site": "Fe", "mean": 0.46, "tensor": [[0.7, 0, 0], [0, 0.7, 0], [0, 0, -0.01]]}, {"site": "Cr", "mean": 3.66, "tensor": [[3.96, 0, 0], [0, 3.96, 0], [0, 0, 3.08]]}, {"site": "As", "mean": -1.62, "tensor": [[-1.83, 0, 0], [0, -1.83, 0], [0, 0, -1.2]]}, {"site": "O1", "mean": -2.65, "tensor": [[-1.85, 0, 0], [0, -1.85, 0], [0, 0, -4.24]]}, {"site": "O2", "mean": -2.64, "tensor": [[-1.85, 0, 0], [0, -4.06, 0], [0, 0, -2.02]]}], "infrared_active_frequencies_cm-1": [69, 79, 115, 163, 184, 214, 233, 236, 276, 379, 414, 504, 628], "permittivity_that_each_adds": [0.69, 0.78, 0.26, 3.31, 0.24, 0.79, 0.32, 0.01, 0.01, 1.46, 0.43, 0.8, 0.39], "other_optical_frequencies_cm-1": [64, 109, 116, 133, 175, 186, 199, 201, 218, 249, 262, 296, 297, 379, 442, 504, 661], "highest_polar_longitudinal_frequency_cm-1": 693}, "structure": {"origin_choice": 2, "cell": {"a": 3.931, "c": 15.805}, "sites": [["Sr", "2c", 0.25, 0.25, 0.1967], ["Sr", "2c", 0.25, 0.25, 0.415], ["Fe", "2a", 0.75, 0.25, 0], ["Cr", "2c", 0.25, 0.25, 0.6885], ["As", "2c", 0.25, 0.25, 0.9088], ["O", "2c", 0.25, 0.25, 0.5695], ["O", "4f", 0.75, 0.25, 0.2967]], "relaxed_in": "r²SCAN", "starting_structure": "a calculated one from the Materials Project"}, "ground_state": {"method": "r²SCAN", "program": "dft", "energy_above_hull_meV_per_atom": 0, "magnetic_order": "antiferromagnetic"}, "notes_on_the_results": {"notes": ["For one entry of the Born tensor of the site Fe, r²SCAN gives 0.70 e and HSE06 gives −6.42 e. So large a difference is rare in our runs, and either calculation's Born charges may be far off, as may any figure that rests on them.", "Perturbation theory here doesn't take r²SCAN with spin, so the electronic permittivity is PBEsol+U's, on the same structure. HSE06 gave no electronic permittivity. The response to a field didn't converge with the k-points of our usual mesh, and no finer one was run. So PBEsol stood in for HSE06, with a U of 2.8 eV on Cr and 3.5 eV on Fe. In our tests PBEsol+U's value was 8 to 34% above HSE06's in seven magnets, and 81% in one with a narrow gap, so it doesn't compare well with another crystal's in HSE06.", "Of the 9.51 that the ions add to the mean permittivity, 3.31 comes from the vibration at 163 cm⁻¹ (kinetic energy 55% O, 33% Sr and 11% Cr), 1.46 from that at 379 cm⁻¹ (74% O and 25% Cr) and 0.80 from that at 504 cm⁻¹ (93% O). The lowest vibration that adds 0.1 or more is at 69 cm⁻¹ (37% Sr, 28% As and 27% Fe), and adds 0.69. The polar vibrations' mean frequency, weighted by what each adds and taken over inverse squares, is 143 cm⁻¹.", "The lowest optical vibration's kinetic energy is 61% Sr, 19% Cr and 14% O, and the highest one's 83% O and 17% Cr.", "With so narrow a gap the electronic permittivity can be far off.", "Whether it has a gap depends on its magnetic state, since it is a metal in at least one other that was tried.", "The structure's symmetry forbids piezoelectricity.", "For comparison, the crystal was relaxed again and calculated wholly in PBEsol, with a U of 2.8 eV on Cr and 3.5 eV on Fe. Its volume there is 1.3% smaller. Its gap on the k-mesh is then 0.66 eV. That gives a mean electronic permittivity of 12.11 and a static one of 23.0, with the lowest vibration at 64 cm⁻¹. That relaxation, and any run in PBEsol with phonons or Berry phases, count in this record's times, but not in its values.", "A separate calculation in HSE06, on the structure that is given, and free to go on to a finer k-mesh, gave a mean electronic permittivity of 20.45.", "The remaining notes are on the crystal's structure and ground state.", "In its magnetic order, a distortion strains the crystal by up to 0.5%, which is averaged out in the structure that is given."]}, "run_times": {"this_property": ["r²SCAN finite-difference Γ-point phonons with their ground state (32 atoms, 100 k-points, spin-polarised): 1.8 h on 16 vCPUs (AMD EPYC).", "r²SCAN single point with Berry-phase polarisation, 30 runs (32 atoms, 147 k-points, spin-polarised): 6.8 to 22 min each on 16 vCPUs (AMD EPYC), summing to 7.1 h.", "HSE06 single point (32 atoms, 18 k-points, spin-polarised): 92 s on 16 vCPUs (AMD EPYC).", "HSE06 DFPT permittivity and Born charges with their ground state (32 atoms, 18 k-points, spin-polarised): 2.4 h on 32 vCPUs (AMD EPYC).", "PBEsol+U single point (32 atoms, 18 k-points, spin-polarised): 34 s on 4 vCPUs (AMD EPYC).", "PBEsol+U single point, 3 runs (32 atoms, spin-polarised): from 34 s (96 k-points) to 50 s (100 k-points) on 16 vCPUs (AMD EPYC), summing to 2.1 min.", "PBEsol+U single point with band energies, 5 runs (32 atoms, 100 k-points, spin-polarised): from 44 s (bands at 10 k-points) to 92 s (bands at 110 k-points) on 16 vCPUs (AMD EPYC), summing to 6.3 min.", "PBEsol+U DFPT permittivity and Born charges with their ground state (32 atoms, 100 k-points, 400-point k-mesh for the field's response in a reduced basis, spin-polarised): 14 min on 32 vCPUs (AMD EPYC).", "PBEsol+U relaxation (32 atoms, 36 k-points, spin-polarised, 6 steps): 46 s on 16 vCPUs (AMD EPYC).", "PBEsol+U DFPT Γ-point phonons, permittivity and Born charges with their ground state (32 atoms, 100 k-points, spin-polarised): 4.0 h on 32 vCPUs (AMD EPYC).", "Together these used 356 vCPU-hours."]}}